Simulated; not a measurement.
{"formula": "IrPt3B2", "space_group": "C2/m", "property": "relaxed structure and formation energy", "method": {"name": "r²SCAN", "program": "our DFT code", "known_error": "On alloys and other crystals with few anions or none in our tests, it missed measured formation enthalpies by 0.05 eV per atom and volumes by 1.5% on average. Its competing phases and elements may have used any of our builds. Put on one zero, their energies agreed within 0.13 meV per atom in nine of ten, but about one magnetic run in fifty ended in another state."}, "notes": ["DFT took every step of the relaxation. No distortion of lower symmetry was looked for, except any that an order of spins or orbitals brings, so the crystal may be unstable against one.", "The values with spin–orbit coupling rest on a further run, with no atom moved. All the others leave it out. In our tests on six compounds, our DFT code and VASP differed by 0.01 eV per atom on average in the coupling's effect on the formation energy.", "The hull is built from a list of measured and predicted phases of these elements, in the same method. Most of those were relaxed by a learned potential and then loosely by DFT, which in a few left the potential's cell as it was.", "In our tests the cohesive energies of 22 transition metals missed by 0.4 eV per atom on average, and a compound carries its elements' errors in proportion.", "The states at the Fermi level are averaged over about 0.1 eV.", "A label such as Pt1 counts that element's sites, in the structure's order.", "The formation energy is relative to fcc Ir, fcc Pt and α-rhombohedral B.", "Our list of phases has no other structure of this formula, so none was compared."], "caution": "Some of these results are doubtful; see the notes after them.", "structure": {"cell": {"a": 12.35, "b": 3.447, "c": 7.913, "beta": 113.1}, "sites": [["Ir", "4i", 0.07, 0, 0.1859], ["Pt", "4i", 0.1798, 0, 0.5535], ["Pt", "4i", 0.2978, 0, 0.9206], ["Pt", "4i", 0.4379, 0, 0.3027], ["B", "4i", 0.1109, 0, 0.9253], ["B", "4i", 0.3731, 0, 0.6441]], "relaxed_in": "r²SCAN", "before_relaxation": {"source": "a calculated one from the Alexandria database", "space_group": "C2/m", "cell": {"a": 12.42, "b": 3.469, "c": 8.004, "beta": 113.34}, "sites": [["Ir", "4i", 0.0706, 0, 0.1853], ["Pt", "4i", 0.1788, 0, 0.5521], ["Pt", "4i", 0.2968, 0, 0.9195], ["Pt", "4i", 0.4386, 0, 0.3015], ["B", "4i", 0.1114, 0, 0.9247], ["B", "4i", 0.3722, 0, 0.6444]]}}, "values": {"formation_energy_eV_per_atom": -0.244, "energy_above_hull_meV_per_atom": 43, "cohesive_energy_eV_per_atom": 6.33, "band_gap_eV": 0.0, "states_at_fermi_level_per_eV_per_atom": 0.32, "unenhanced_sommerfeld_coefficient_mJ_per_K2_per_mol_of_atoms": 0.76, "density_g_per_cm3": 17.13, "volume_Å3_per_atom": 12.91, "magnetic_order": "none", "formation_energy_with_spin_orbit_eV_per_atom": -0.208, "band_gap_with_spin_orbit_eV": 0.0, "states_at_fermi_level_with_spin_orbit_per_eV_per_atom": 0.35, "dimensions_of_bonding": 3, "is_polar": false, "nearest_neighbours_Å": {"Ir–B": 2.06, "Pt–B": 2.16}, "neighbours": {"Ir": "4 B (1 at 2.06, 2 at 2.13 and 1 at 2.31 Å), 5 Pt (1 at 2.68, 2 at 2.73 and 2 at 2.77 Å) and 1 Ir at 2.77 Å [IrB₄ tetrahedron, uneven bonds, angles 102 to 116°]", "Pt1": "3 B (1 at 2.21 and 2 at 2.25 Å), 1 Ir at 2.68 Å and 5 Pt (1 at 2.69, 2 at 2.77 and 2 at 2.80 Å)", "Pt2": "4 B (2 at 2.16, 1 at 2.32 and 1 at 2.69 Å), 4 Pt (2 at 2.67, 1 at 2.69 and 1 at 2.83 Å) and 2 Ir at 2.73 Å", "Pt3": "3 B (1 at 2.20 and 2 at 2.40 Å), 2 Ir at 2.77 Å and 4 Pt (2 at 2.77, 1 at 2.83 and 1 at 2.89 Å)", "B1": "2 Ir at 2.06 and 2.31 Å and 5 Pt (2 at 2.16, 1 at 2.32 and 2 at 2.40 Å)", "B2": "2 Ir at 2.13 Å and 5 Pt (4 at 2.20 to 2.25 and 1 at 2.69 Å)"}, "lowest_mixture_of_other_formulas": [{"formula": "Pt2B", "space_group": "Pnnm", "share_of_atoms": 0.5, "formation_energy_eV_per_atom": -0.285, "structure_is_by_analogy": true}, {"formula": "IrPtB", "space_group": "Fddd", "share_of_atoms": 0.5, "formation_energy_eV_per_atom": -0.289, "structure_is_from": "our own calculations"}], "energy_above_that_mixture_meV_per_atom": 43, "lower_form_from_a_second_start": {"space_group": "C2/m", "cell": {"a": 14.563, "b": 3.061, "c": 7.49, "beta": 110.62}, "sites": [["Ir", "4i", 0.0634, 0, 0.1916], ["Pt", "4i", 0.1907, 0, 0.5667], ["Pt", "4i", 0.3093, 0, 0.9341], ["Pt", "4i", 0.4351, 0, 0.3106], ["B", "4i", 0.0916, 0, 0.9251], ["B", "4i", 0.4028, 0, 0.5897]]}}, "notes_on_the_results": {"notes": ["Started from a learned potential's guess instead, DFT relaxes the crystal into another form, with space group C2/m and 13.02 Å³ per atom, which is 21 meV per atom lower, and which the energy above the hull doesn't count.", "Neighbours in that form: Ir has 4 B (1 at 2.11 and 3 at 2.17 Å), 5 Pt (1 at 2.77, 2 at 2.79 and 2 at 2.81 Å) and 3 Ir (1 at 2.81 and 2 at 3.06 Å). Pt1 has 2 B at 2.11 Å (93° apart), 5 Pt (1 at 2.69, 2 at 2.75 and 2 at 2.78 Å) and 1 Ir at 2.77 Å. Pt2 has 2 B at 2.11 Å (93° apart), 4 Pt (1 at 2.69, 2 at 2.74 and 1 at 2.77 Å) and 2 Ir at 2.81 Å. Pt3 has 4 B (1 at 2.21, 2 at 2.26 and 1 at 2.30 Å), 4 Pt (1 at 2.77, 2 at 2.78 and 1 at 2.80 Å) and 2 Ir at 2.79 Å. B1 has 4 Pt (2 at 2.11 and 2 at 2.26 Å) and 2 Ir at 2.11 and 2.17 Å [BPt₄Ir₂ trigonal prism]. B2 has 4 Pt (2 at 2.11, 1 at 2.21 and 1 at 2.30 Å) and 2 Ir at 2.17 Å [BPt₄Ir₂ trigonal prism].", "The other values and the later notes are of the crystal, and not of that form.", "The relaxed crystal is itself among the listed phases, one from Alexandria.", "No lower state came from starting with parallel or opposed spins."]}, "run_times": {"relaxation_and_ground_state": ["The learned potential PET-MAD, first guess at the structure, which DFT may not use (12 atoms): 10 s on 4 vCPUs (AMD EPYC).", "Our DFT code, r²SCAN single point, 9 runs (12 atoms): from 9 s (240 k-points, light settings) to 15 s (288 k-points, light settings) on 4 vCPUs (AMD EPYC), summing to 1.8 min.", "Our DFT code, r²SCAN single point, 18 runs: from 7 s (12 atoms, 225 k-points, spin-polarised, light settings) to 30 s (24 atoms, 120 k-points, spin-polarised, light settings) on 16 vCPUs (AMD EPYC), summing to 4.6 min.", "Our DFT code, r²SCAN relaxation, 4 runs (12 atoms): from 10 s (108 k-points, 5 steps) to 34 s (756 k-points, 7 steps) on 16 vCPUs (AMD EPYC), summing to 71 s.", "Our DFT code, r²SCAN single point with band energies (12 atoms, 300 k-points, bands at 424 k-points): 18 s on 16 vCPUs (AMD EPYC).", "Our DFT code, r²SCAN single point with density of states (12 atoms, 135 k-points, 1,080-point k-mesh for the density of states): 13 s on 16 vCPUs (AMD EPYC).", "Our DFT code, r²SCAN+SOC single point with density of states (12 atoms, 135 k-points, 1,080-point k-mesh for the density of states): 44 s on 16 vCPUs (AMD EPYC).", "Together these used 2.0 vCPU-hours."]}}